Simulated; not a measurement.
{"material": "amorphous Ge₅Te₅₂S₄₃", "nominal_atomic_percent": {"Ge": 5.0, "S": 43.0, "Te": 52.0}, "how_its_cells_were_made": "A learned potential (a NEP) cooled 6 melts of about 100 atoms (starting temperature 1200 K) at 0.7 K/ps, under 0.3 GPa, and another, PET-MAD, annealed them. VASP, in r²SCAN+rVV10 without spin, then relaxed each glass's atoms and volume at 0 K. The melts were cooled under a load, which was chosen to bring six trial glasses near their measured densities. So fast a quench leaves more disorder than a real glass has, and the composition may really crystallise or unmix.", "cell": "Number 1 of 6. One cell's values scatter about the glass's.", "atoms_in_the_cell": {"Ge": 5, "S": 43, "Te": 52}, "structure": {"method": "A learned potential's quench, last relaxed in r²SCAN+rVV10 by our DFT code.", "cubic_cell_side_angstrom": 14.644, "positions_angstrom": {"Ge": [[13.58, 7.97, 4.02], [1.24, 5.43, 3.64], [0.56, 8.53, 11.55], [14.6, 10.8, 2.31], [2.28, 8.69, 3.71]], "S": [[14.08, 11.95, 0.49], [5.45, 14.39, 12.54], [7.36, 10.24, 13.09], [11.48, 2.99, 8.17], [13.66, 1.97, 10.54], [13.56, 5.91, 13.8], [13.43, 3.89, 13.64], [2.27, 5.48, 5.63], [1.74, 9.58, 9.93], [8.12, 2.03, 11.81], [7.28, 13.66, 12.13], [1.27, 8.67, 13.69], [11.58, 8.06, 5.01], [2.97, 7.99, 9.35], [2.18, 10.47, 2.37], [14.15, 11.77, 4.29], [3.96, 3.21, 9.19], [12.66, 9.18, 13.51], [1.26, 3.35, 2.79], [6.36, 11.01, 9.99], [5.58, 4.18, 4.12], [6.8, 7.75, 8.51], [13.13, 9.42, 11.52], [5.38, 10.88, 8.23], [4.11, 3.39, 0.95], [2.29, 6.92, 2.32], [10.2, 4.61, 13.41], [8.52, 1.46, 9.94], [11.31, 0.31, 11.92], [2.1, 12.19, 12.8], [0.66, 8.64, 5.27], [4.05, 8.95, 5.02], [0.88, 6.33, 11.08], [6.93, 4.99, 5.44], [5.2, 1.64, 9.64], [13.19, 9.05, 8.11], [13.53, 8.87, 1.99], [13.67, 5.78, 3.67], [3.27, 8.64, 13.22], [12.77, 7.23, 8.91], [10.89, 1.92, 3.92], [13.51, 5.84, 7.58], [1.59, 6.51, 9.14]], "Te": [[7.88, 8.95, 5.29], [11.56, 4.8, 6.58], [6.57, 12.18, 3.15], [6.43, 9.44, 0.59], [5.66, 2.39, 12.04], [7.45, 13.69, 9.72], [6.61, 8.41, 10.82], [8.45, 1.28, 4.68], [7.89, 3.11, 6.72], [3.57, 0.72, 3.08], [2.24, 14.45, 7.07], [5.32, 5.24, 8.77], [14.51, 12.98, 9.97], [9.9, 14.19, 7.33], [6.45, 3.42, 0.26], [13.75, 0.58, 12.62], [5.76, 5.64, 11.5], [0.81, 2.19, 6.82], [2.24, 1.49, 12.53], [6.26, 13.47, 0.76], [10.0, 11.21, 1.84], [8.47, 0.58, 0.91], [10.72, 12.64, 11.63], [0.54, 12.34, 7.37], [5.78, 0.62, 6.15], [2.53, 13.36, 10.7], [9.95, 7.76, 11.18], [9.15, 5.15, 10.34], [2.6, 4.06, 13.87], [2.84, 14.13, 0.74], [12.27, 0.98, 7.02], [8.52, 6.97, 1.82], [6.29, 6.54, 0.12], [11.42, 9.91, 6.63], [10.12, 12.45, 4.34], [9.77, 9.83, 13.3], [3.7, 3.5, 5.51], [10.83, 2.93, 1.7], [4.03, 10.96, 13.62], [0.04, 14.2, 1.08], [12.59, 13.59, 3.97], [1.35, 2.8, 10.25], [14.28, 2.37, 4.31], [11.37, 12.33, 8.91], [6.98, 11.28, 6.42], [10.51, 13.43, 0.27], [11.94, 3.69, 11.68], [4.41, 13.24, 4.65], [9.11, 6.64, 8.03], [11.21, 6.78, 13.82], [9.05, 4.63, 3.09], [5.84, 7.98, 3.6]]}}, "density": {"method": "The volume that VASP's r²SCAN+rVV10 gave after the learned potential's quench.", "known_error": "It was about 4% under the measured density in 32 chalcogenide glasses and films.", "g_per_cm3": 4.43}, "thermal_conductivity": {"method": "Calculated by the harmonic theory of Allen and Feldman, in r²SCAN+rVV10 without spin, by our plane-wave PAW DFT code. That relaxed the cell's atoms again at its volume, to 0.003 eV/Å, and found its force constants by perturbation theory, at 300 eV and Γ. They were interpolated to 4×4×4 wavevectors. The long-ranged forces of the Born charges are left out in this cell, and the levels there are smeared by 0.05 eV. A mode's diffusivity sums its couplings to the others by the heat flux, and we gave that sum's delta function a Gaussian's standard deviation of 0.38 meV, which is four spacings of the lower half of the modes. The modes have Bose–Einstein statistics, and the structure is frozen at every temperature. Anharmonicity, the long free paths of sound waves, any electrons' heat and a film's interfaces are left out.", "known_error": "It usually reads low, and it failed its check on changes. For about 35 chalcogenide glasses and films at room temperature, it gave a median of about 0.75 of the measured value, and 0.6 to 1.15 for eight in ten. Most bulk selenides read about 0.7, as did Ge₂Sb₂Te₅, the best-measured film, while one laboratory's films and two Te-rich glasses mostly read high. It followed the changes among bulk Ge–Ga–Se glasses, but among like tellurides it did worse than assuming none. Other temperatures are unchecked, and many such glasses soften or crystallise below 600 K.", "at_300_k_w_per_m_k": 0.126, "along_x_y_and_z_at_300_k_w_per_m_k": [0.126, 0.137, 0.114], "by_temperature_w_per_m_k": {"100 K": 0.118, "150 K": 0.122, "200 K": 0.124, "250 K": 0.125, "300 K": 0.126, "400 K": 0.126, "500 K": 0.127, "600 K": 0.127}, "notes_on_the_results": {"cautions": ["Its response to a field was very uneven, or off by over 10% by the program's estimate, so it was run again without the field."]}}, "run_times": ["r²SCAN+rVV10 relaxation, perturbation theory with a field and Allen–Feldman sums in our DFT code (100 atoms): 813 s on 16 vCPUs (AMD EPYC).", "r²SCAN+rVV10 relaxation, perturbation theory and Allen–Feldman sums in our DFT code (100 atoms): 768 s on 16 vCPUs (AMD EPYC)."]}